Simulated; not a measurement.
{"material": "amorphous B₀.₉Dy₀.₁O₁.₅ on 4H-SiC", "family": "amorphous insulators on GaN and silicon carbide", "design": {"channel": "4H-SiC", "host": "B", "guest": "Dy", "share": 0.1, "nitrogen": 0}, "what": "one cell of amorphous B₀.₉Dy₀.₁O₁.₅", "formula": "Dy5B45O75", "method": "Quenched from the melt with the learned potential PET-MAD, which also gave the vibrations, and relaxed with its cell in r²SCAN (our DFT code). The gap with vibrations is from one snapshot, so its difference from the gap at rest is noisy. A gap is at Γ. It passes over one filled level for every 20 anions, and up to as many empty ones that are spread over fewer than ten atoms. The optical permittivity is from r²SCAN in VASP.", "check_against_measurements": {"summary": "Barriers for holes were compared with 18 photoemission values from three groups, mostly of simple oxides on GaN. A change of insulator within one group's values was 0.63 eV off, against 1.03 eV for predicting no change, but among the metal oxides alone it was hardly better than predicting no change. Barriers for electrons failed the same check (1.6 eV off, no better than no change), and oxynitrides, the interface's own dipole and the other properties are unchecked.", "properties": {"barrier for holes": {"bar": "missed, with an error in a change of 0.63 eV, where 0.5 was allowed and predicting no change gives 1.03", "least_change_taken_as_resolved": "0.65 eV"}}, "failed": {"barrier for electrons": "an error in a change of 1.63 eV, against a bar of 0.50 and 1.60 for predicting no change"}}, "known_limit": "Against 12 measured cases on GaN and SiC, ten of this method's conduction edges were within about 0.8 eV, as often high as low. MgO's was about 3 eV too low, and that of an oxide of Al and Ti 1.5 eV too high. So a change in the barrier for electrons between insulators was no better than predicting none. Where our DFT code holds a lanthanide's 4f shell in the core, it uses pslibrary's PAW files with an added f projector. That projector was set by agreement with VASP, so a repeat in VASP isn't wholly independent.", "caveats": ["The learned potential treated Dy as Y. DFT has Dy with its 4f shell in the core, so the edges leave out any 4f levels.", "By our own rule, a cell is partly crystallised if its cations' strongest Bragg peak is over half a perfect crystal's. Glassy ones have 0.15 to 0.4 of it, and some lie between.", "The hybrid's gaps of these glasses can miss those of real films by about 2 eV either way. Silica's is 9.9 eV against a measured 8.9 (Afanas'ev and Stesmans, 2000), and MgO's barriers on GaN are 2.3 eV for holes and 0.1 for electrons, against a measured 1.2 and 2.8 (Supardan and colleagues, 2019)."], "quench_ps": 15.0, "partly_crystallised": false, "density_g_cm3": 2.35, "optical_permittivity_zz": 2.146, "gap_ev": {"r2scan": 5.661, "hse06": 6.687, "dielectric_dependent_pbe0": 9.534, "dielectric_dependent_pbe0_with_vibrations": 9.281}, "cations": {"B": {"anions_around": 2.956, "median_bond_angstrom": 1.366}, "Dy": {"anions_around": 7.4, "median_bond_angstrom": 2.352}}, "largest_force_left_ev_angstrom": 0.04, "structure_from_learned_potential": {"lattice_angstrom": [[12.183, 0.0, 0.0], [0.0, 12.183, 0.0], [0.0, 0.0, 12.183]], "sites_fractional": [["O", 0.5048, 0.1952, 0.2618], ["O", 0.9641, 0.3833, 0.5428], ["Dy", 0.2013, 0.799, 0.0339], ["O", 0.9954, 0.6926, 0.6757], ["B", 0.9123, 0.1955, 0.1221], ["O", 0.4802, 0.4863, 0.6086], ["O", 0.5973, 0.3795, 0.7259], ["B", 0.8349, 0.0472, 0.7784], ["B", 0.7099, 0.0693, 0.6157], ["O", 0.549, 0.5121, 0.4229], ["O", 0.6578, 0.9795, 0.5776], ["O", 0.8074, 0.0583, 0.6692], ["B", 0.7756, 0.5073, 0.6181], ["B", 0.6994, 0.4641, 0.2425], ["O", 0.4588, 0.1252, 0.0087], ["B", 0.0522, 0.26, 0.7964], ["O", 0.1885, 0.5321, 0.1403], ["Dy", 0.0623, 0.6936, 0.3305], ["O", 0.3527, 0.5997, 0.2216], ["B", 0.1236, 0.1559, 0.4256], ["O", 0.9998, 0.4995, 0.6978], ["O", 0.9864, 0.0106, 0.3208], ["O", 0.7689, 0.0985, 0.8585], ["B", 0.2926, 0.2772, 0.4545], ["O", 0.2276, 0.697, 0.4455], ["O", 0.5989, 0.9171, 0.4071], ["B", 0.2597, 0.8254, 0.7287], ["O", 0.5691, 0.8283, 0.2332], ["O", 0.582, 0.9043, 0.0529], ["O", 0.6349, 0.8858, 0.8684], ["O", 0.7715, 0.8961, 0.0088], ["B", 0.6613, 0.4919, 0.4379], ["B", 0.7108, 0.1934, 0.8603], ["O", 0.0442, 0.5269, 0.4178], ["O", 0.8815, 0.2897, 0.0752], ["O", 0.3069, 0.3828, 0.4909], ["B", 0.8254, 0.3862, 0.0974], ["B", 0.0016, 0.4561, 0.475], ["O", 0.6663, 0.1739, 0.6003], ["O", 0.1105, 0.8695, 0.3839], ["B", 0.3886, 0.107, 0.9231], ["O", 0.4936, 0.935, 0.7474], ["B", 0.573, 0.9466, 0.5123], ["Dy", 0.2978, 0.8654, 0.4571], ["O", 0.0007, 0.2282, 0.8902], ["O", 0.1629, 0.7825, 0.6893], ["B", 0.5712, 0.9165, 0.1615], ["O", 0.1921, 0.2301, 0.4715], ["B", 0.5653, 0.1633, 0.0077], ["O", 0.3446, 0.7113, 0.9828], ["B", 0.6671, 0.8929, 0.9769], ["O", 0.9207, 0.9886, 0.8134], ["B", 0.2827, 0.6148, 0.4923], ["B", 0.9484, 0.5938, 0.6621], ["O", 0.6937, 0.4914, 0.5452], ["O", 0.1275, 0.9622, 0.9844], ["O", 0.8839, 0.7285, 0.3685], ["O", 0.6811, 0.6891, 0.3811], ["O", 0.7256, 0.4577, 0.3563], ["O", 0.3265, 0.2437, 0.6782], ["O", 0.8374, 0.4719, 0.0254], ["B", 0.9313, 0.5253, 0.9967], ["B", 0.2287, 0.2879, 0.7038], ["O", 0.1271, 0.0472, 0.4532], ["O", 0.0462, 0.1932, 0.3518], ["O", 0.617, 0.1645, 0.107], ["B", 0.3757, 0.7608, 0.8922], ["B", 0.5352, 0.8521, 0.3432], ["O", 0.4806, 0.7692, 0.8534], ["O", 0.007, 0.7748, 0.0085], ["O", 0.3163, 0.9889, 0.3223], ["B", 0.3149, 0.9532, 0.225], ["Dy", 0.5085, 0.6388, 0.2772], ["O", 0.0333, 0.4935, 0.0323], ["B", 0.7822, 0.7097, 0.3748], ["B", 0.3696, 0.1471, 0.7218], ["B", 0.4721, 0.5287, 0.5059], ["O", 0.5464, 0.1543, 0.4461], ["O", 0.2884, 0.8178, 0.8358], ["O", 0.2329, 0.5456, 0.5663], ["O", 0.7821, 0.4409, 0.7075], ["Dy", 0.9345, 0.9418, 0.9788], ["O", 0.1961, 0.3835, 0.6553], ["O", 0.9008, 0.1617, 0.2278], ["B", 0.0447, 0.1731, 0.9756], ["B", 0.421, 0.9518, 0.6597], ["O", 0.9239, 0.6144, 0.9267], ["B", 0.0755, 0.5398, 0.1288], ["B", 0.25, 0.6156, 0.1876], ["O", 0.4102, 0.1547, 0.8254], ["O", 0.4444, 0.7969, 0.3731], ["O", 0.3737, 0.0608, 0.6552], ["B", 0.248, 0.436, 0.5708], ["O", 0.3001, 0.0398, 0.9376], ["O", 0.9718, 0.1243, 0.0519], ["O", 0.4681, 0.9323, 0.5491], ["O", 0.0092, 0.5902, 0.1996], ["O", 0.3939, 0.6007, 0.4713], ["O", 0.0832, 0.7067, 0.8506], ["O", 0.3703, 0.2275, 0.3937], ["O", 0.5491, 0.0144, 0.2133], ["B", 0.9847, 0.3963, 0.6583], ["B", 0.5433, 0.3934, 0.6294], ["B", 0.0, 0.6968, 0.9304], ["O", 0.6155, 0.2027, 0.9171], ["B", 0.9765, 0.1206, 0.3], ["O", 0.3094, 0.9167, 0.1295], ["O", 0.3228, 0.8728, 0.649], ["O", 0.9887, 0.3035, 0.7154], ["O", 0.5387, 0.3131, 0.5508], ["O", 0.1534, 0.1554, 0.9881], ["O", 0.1611, 0.24, 0.7799], ["O", 0.6246, 0.5305, 0.2026], ["B", 0.0719, 0.9707, 0.3862], ["B", 0.4727, 0.1921, 0.3683], ["O", 0.7608, 0.3881, 0.1855], ["O", 0.852, 0.588, 0.6037], ["B", 0.0819, 0.7247, 0.7403], ["B", 0.7069, 0.3653, 0.7466], ["B", 0.5574, 0.1237, 0.1939], ["B", 0.5839, 0.2117, 0.5348], ["B", 0.1941, 0.0498, 0.9717], ["B", 0.5346, 0.8635, 0.822], ["O", 0.7503, 0.2831, 0.8055], ["O", 0.196, 0.7178, 0.1986]]}, "structure_after_r2scan": {"lattice_angstrom": [[12.039, 0.08, -0.436], [0.08, 12.506, 0.157], [-0.436, 0.157, 11.747]], "sites_fractional": [["O", 0.5196, 0.2252, 0.2724], ["O", 0.9529, 0.4337, 0.5253], ["Dy", 0.2354, 0.8061, 0.0521], ["O", 0.9933, 0.6899, 0.7498], ["B", 0.8964, 0.194, 0.0953], ["O", 0.4711, 0.4848, 0.5915], ["O", 0.5919, 0.3907, 0.7272], ["B", 0.8239, 0.0557, 0.8321], ["B", 0.6945, 0.0672, 0.6484], ["O", 0.5437, 0.5583, 0.4206], ["O", 0.6456, 0.9824, 0.5977], ["O", 0.7882, 0.0512, 0.7179], ["B", 0.7694, 0.5287, 0.6424], ["B", 0.6949, 0.4671, 0.2452], ["O", 0.4325, 0.1298, 0.9813], ["B", 0.0437, 0.2594, 0.7658], ["O", 0.2134, 0.5053, 0.1453], ["Dy", 0.0604, 0.7086, 0.2924], ["O", 0.3768, 0.5756, 0.2386], ["B", 0.106, 0.1577, 0.3711], ["O", 0.0097, 0.5077, 0.7057], ["O", 0.0034, 0.9965, 0.2528], ["O", 0.7624, 0.1206, 0.9015], ["B", 0.2782, 0.2656, 0.4086], ["O", 0.1974, 0.6888, 0.443], ["O", 0.6015, 0.9131, 0.4179], ["B", 0.2838, 0.7799, 0.7619], ["O", 0.5669, 0.8666, 0.2218], ["O", 0.5969, 0.9601, 0.0496], ["O", 0.662, 0.8973, 0.8814], ["O", 0.7835, 0.8945, 0.0527], ["B", 0.6527, 0.5197, 0.4425], ["B", 0.6966, 0.2083, 0.8736], ["O", 0.9662, 0.6147, 0.4285], ["O", 0.8585, 0.2918, 0.0681], ["O", 0.307, 0.3601, 0.4584], ["B", 0.8175, 0.3869, 0.1075], ["B", 0.9589, 0.5249, 0.4709], ["O", 0.6527, 0.1709, 0.6283], ["O", 0.1453, 0.8735, 0.3353], ["B", 0.3691, 0.0898, 0.892], ["O", 0.4941, 0.9222, 0.7665], ["B", 0.5747, 0.9279, 0.5276], ["Dy", 0.3264, 0.8189, 0.4545], ["O", 0.0019, 0.2415, 0.8687], ["O", 0.1779, 0.7428, 0.7382], ["B", 0.5729, 0.9607, 0.1598], ["O", 0.1659, 0.2448, 0.3978], ["B", 0.535, 0.1769, 0.9858], ["O", 0.4162, 0.7334, 0.0501], ["B", 0.686, 0.9141, 0.9968], ["O", 0.9126, 0.0021, 0.8788], ["B", 0.2596, 0.6049, 0.4833], ["B", 0.949, 0.6022, 0.702], ["O", 0.6915, 0.5237, 0.5547], ["O", 0.1305, 0.9514, 0.9977], ["O", 0.8877, 0.7827, 0.2827], ["O", 0.6978, 0.7086, 0.3106], ["O", 0.7136, 0.4743, 0.3654], ["O", 0.2809, 0.1774, 0.6138], ["O", 0.838, 0.4792, 0.0466], ["B", 0.9388, 0.5215, 0.0293], ["B", 0.2082, 0.2474, 0.6565], ["O", 0.1456, 0.0553, 0.3876], ["O", 0.9991, 0.1746, 0.3221], ["O", 0.5841, 0.1997, 0.0906], ["B", 0.4276, 0.7568, 0.9399], ["B", 0.545, 0.8542, 0.3373], ["O", 0.5248, 0.7672, 0.8901], ["O", 0.028, 0.7768, 0.0843], ["O", 0.3608, 0.9711, 0.3575], ["B", 0.34, 0.9601, 0.2523], ["Dy", 0.5215, 0.6625, 0.2144], ["O", 0.0376, 0.4658, 0.0506], ["B", 0.7922, 0.7459, 0.2963], ["B", 0.3369, 0.0962, 0.6788], ["B", 0.4643, 0.5527, 0.4993], ["O", 0.5271, 0.1552, 0.463], ["O", 0.323, 0.7772, 0.8762], ["O", 0.2157, 0.5133, 0.5244], ["O", 0.7771, 0.4535, 0.7287], ["Dy", 0.9484, 0.9467, 0.0507], ["O", 0.1985, 0.3526, 0.6213], ["O", 0.864, 0.1221, 0.1797], ["B", 0.0483, 0.1768, 0.9543], ["B", 0.4218, 0.908, 0.6692], ["O", 0.9419, 0.6265, 0.9886], ["B", 0.0996, 0.507, 0.1442], ["B", 0.2735, 0.5893, 0.194], ["O", 0.3801, 0.1259, 0.7841], ["O", 0.4687, 0.7784, 0.356], ["O", 0.3508, 1.0, 0.6341], ["B", 0.2435, 0.4079, 0.5342], ["O", 0.2914, 0.0131, 0.9152], ["O", 0.9872, 0.1488, 0.0458], ["O", 0.4808, 0.8806, 0.5661], ["O", 0.0442, 0.553, 0.2253], ["O", 0.3745, 0.6234, 0.4878], ["O", 0.1024, 0.7182, 0.9206], ["O", 0.3537, 0.2042, 0.3615], ["O", 0.5442, 0.0512, 0.2143], ["B", 0.9846, 0.4194, 0.6434], ["B", 0.5418, 0.3993, 0.6203], ["B", 0.0179, 0.7046, 0.0003], ["O", 0.586, 0.207, 0.8915], ["B", 0.9531, 0.097, 0.2562], ["O", 0.3174, 0.9383, 0.1498], ["O", 0.3406, 0.8148, 0.6729], ["O", 0.9828, 0.3197, 0.6847], ["O", 0.5515, 0.3219, 0.5417], ["O", 0.1537, 0.1379, 0.9546], ["O", 0.1406, 0.2124, 0.7377], ["O", 0.6232, 0.5277, 0.1828], ["B", 0.1005, 0.9705, 0.328], ["B", 0.4669, 0.1958, 0.3671], ["O", 0.7621, 0.3877, 0.2025], ["O", 0.8451, 0.6093, 0.6466], ["B", 0.093, 0.7142, 0.8028], ["B", 0.7021, 0.3786, 0.7617], ["B", 0.5501, 0.1588, 0.1905], ["B", 0.5785, 0.2142, 0.5463], ["B", 0.19, 0.0329, 0.9581], ["B", 0.5599, 0.8629, 0.8423], ["O", 0.7443, 0.2976, 0.8298], ["O", 0.2202, 0.6911, 0.1904]]}, "run_times": ["r²SCAN and HSE06 on the channel's crystal in our DFT code (8 atoms): 8 s on 16 vCPUs (Intel Xeon).", "melt, quench and vibrations of the glass with PET-MAD, 6 runs (125 atoms): 2,662 to 3,366 s each on 4 vCPUs (AMD EPYC).", "r²SCAN relaxation of the glass in our DFT code, 6 runs (125 atoms): 590 to 1,026 s each on 16 vCPUs (Intel Xeon).", "levels of the glass in our DFT code, once with HSE06 and twice with dielectric-dependent PBE0, 6 runs (125 atoms): 305 to 611 s each on 16 vCPUs (Intel Xeon).", "melt and quench of the insulator on the channel with PET-MAD, 10 runs (300 atoms): 1,285 to 2,053 s each on 16 vCPUs (AMD EPYC).", "r²SCAN relaxation of the stack in our DFT code, 10 runs (396 atoms): 357 to 697 s each on 16 vCPUs (Intel Xeon)."]}